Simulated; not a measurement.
{"formula": "CuZnP2O7", "space_group": "P2_1/c", "property": "electric field gradients and quadrupole couplings", "method": {"name": "r²SCAN+U (U = 3 eV on Cu)", "program": "dft", "known_error": "In our tests on 74 crystals, none a known magnet or with a U, 83 quadrupole couplings lay typically 10% from the measured ones, but small ones can be far off, and in four salts with nearly degenerate d orbitals Fe's Mössbauer splittings were mostly 1.6 to 3 times too large."}, "notes": ["The gradients are for atoms at rest. Vzz is the tensor's principal value of largest size. A coupling is the size of eQVzz/h, for the isotope's tabulated quadrupole moment Q (Stone, IAEA, INDC(NDS)-0833, 2021). A site's number counts its element's sites in the structure's order.", "The gradients are those of the magnetic state, whose order, uneven filling of the orbitals or slight distortion can give a site a gradient or an asymmetry that the structure's symmetry forbids. Where it makes a site's atoms differ, the largest is given. An NQR line leaves out the hyperfine field of that order, which would split it.", "The remaining notes are on the crystal's structure and ground state.", "In our tests on ten oxides and oxychlorides of divalent Cu, the gap in r²SCAN with a U missed measured ones by 0.4 eV on average, and was from 1.0 too narrow to 0.4 too wide.", "r²SCAN+U can choose the wrong magnetic order, or give one to a crystal that really has none."], "caution": "Some of these results are doubtful; see the notes after them.", "structure": {"cell": {"a": 6.901, "b": 8.23, "c": 9.053, "beta": 111.91}, "sites": [["Cu", "4e", 0.2133, 0.0596, 0.3399], ["Zn", "4e", 0.2642, 0.0657, 0.8932], ["P", "4e", 0.0443, 0.7266, 0.9732], ["P", "4e", 0.447, 0.7333, 0.2623], ["O", "4e", 0.0014, 0.5881, 0.8527], ["O", "4e", 0.0673, 0.6105, 0.405], ["O", "4e", 0.1205, 0.235, 0.4508], ["O", "4e", 0.2566, 0.6714, 0.1091], ["O", "4e", 0.3696, 0.2413, 0.295], ["O", "4e", 0.3994, 0.605, 0.8166], ["O", "4e", 0.4808, 0.5981, 0.3842]], "relaxed_in": "r²SCAN+U (U = 3 eV on Cu)", "starting_structure": "a calculated one from the Alexandria database"}, "values": {"sites": {"Cu": {"Vzz_1e21_V_per_m2": -18.3, "asymmetry": 0.43, "Vzz_axis": "at 77° to its shortest bond (to O)", "isotope": "63Cu", "quadrupole_coupling_size_MHz": 97.3, "highest_NQR_line_MHz": 50.1}, "Zn": {"Vzz_1e21_V_per_m2": 4.76, "asymmetry": 0.28, "isotope": "67Zn", "quadrupole_coupling_size_MHz": 14.0, "highest_NQR_line_MHz": 4.15}, "P1": {"Vzz_1e21_V_per_m2": 5.38, "asymmetry": 0.14}, "P2": {"Vzz_1e21_V_per_m2": 5.76, "asymmetry": 0.28}, "O1": {"Vzz_1e21_V_per_m2": 9.61, "asymmetry": 0.78, "isotope": "17O", "quadrupole_coupling_size_MHz": 5.95, "highest_NQR_line_MHz": 1.63}, "O2": {"Vzz_1e21_V_per_m2": 9.82, "asymmetry": 0.52, "isotope": "17O", "quadrupole_coupling_size_MHz": 6.08, "highest_NQR_line_MHz": 1.74}, "O3": {"Vzz_1e21_V_per_m2": 9.44, "asymmetry": 0.69, "isotope": "17O", "quadrupole_coupling_size_MHz": 5.84, "highest_NQR_line_MHz": 1.63}, "O4": {"Vzz_1e21_V_per_m2": 14.2, "asymmetry": 0.28, "isotope": "17O", "quadrupole_coupling_size_MHz": 8.8, "highest_NQR_line_MHz": 2.6}, "O5": {"Vzz_1e21_V_per_m2": 9.52, "asymmetry": 0.78, "isotope": "17O", "quadrupole_coupling_size_MHz": 5.89, "highest_NQR_line_MHz": 1.62}, "O6": {"Vzz_1e21_V_per_m2": 10.9, "asymmetry": 0.31, "isotope": "17O", "quadrupole_coupling_size_MHz": 6.77, "highest_NQR_line_MHz": 1.99}, "O7": {"Vzz_1e21_V_per_m2": 9.2, "asymmetry": 0.83, "isotope": "17O", "quadrupole_coupling_size_MHz": 5.7, "highest_NQR_line_MHz": 1.55}}}, "ground_state": {"method": "r²SCAN+U", "program": "dft", "energy_above_hull_meV_per_atom": 0, "magnetic_order": "antiferromagnetic"}, "notes_on_the_results": {"notes": ["By Löwdin's projections, Cu's d orbitals hold 9.21 electrons, and dxy + dx²−y² − (dxz + dyz)/2 − dz² is −0.71, with z along the axis of Vzz. These counts move charge from anions to cations, so they compare only between sites with like neighbours, and to about 0.03 electron. A positive imbalance makes Vzz more positive, but uneven p orbitals, which aren't counted, often outweigh it.", "Where the asymmetry is near 1, Vzz's sign and axis say little.", "The remaining notes are on the crystal's structure and ground state.", "The electrons with a U may settle in several states, and this is the lowest that a search found in this cell."]}, "run_times": {"this_property": ["r²SCAN+U single point with electric field gradients (44 atoms, 90 k-points, spin-polarised): 3.8 min on 16 vCPUs (Intel Xeon).", "r²SCAN+U single point (44 atoms, 90 k-points, spin-polarised): 2.8 min on 16 vCPUs (Intel Xeon).", "Together these used 1.8 vCPU-hours."]}}